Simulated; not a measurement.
{"formula": "BaGeTeO6", "space_group": "P-6c2", "property": "point defect", "of": {"defect": "interstitial H"}, "method": {"name": "r²SCAN supercell at one k-point, searched from several starting structures in PBEsol, corrected for its size, and set against HSE06's band edges", "program": "VASP 6.6.1, with our DFT code for the band edges and the permittivity, and pydefect 0.10.1 for the correction", "known_error": "This sort of defect wasn't checked systematically, but donors' levels deeper than 0.1 eV were 0.4 eV from measured ones on average, and anion vacancies' 0.6 eV; formation energies were 0.5 eV off for Schottky and Frenkel pairs, nearly all in halides, and a like calculation of neutral oxygen vacancies was 0.8 eV off."}, "notes": ["Charges from +1 to −1 were calculated, in a supercell of 72 atoms whose images lie 10.2 Å apart. There, at one mean-value k-point, away from Γ, VASP relaxed ten defect structures with PBEsol, and then, with r²SCAN, the best at each charge that the defect held. A relaxation stops, often at its first step in the second functional, once it is predicted to gain under 4 meV more in the first or 8 meV in the second, and that gain is counted. One that runs out of steps may have up to 50 meV left. The size correction (after Kumagai and Oba) uses a static permittivity of 7.7 to 9.7 by axis.", "Only its likeliest places were calculated, so a lower one may have been missed. Only the nearest neighbours are listed, so longer bonds may be left out. HSE06 often makes so wide a gap too narrow, by a few tenths of an eV or, in the widest, by over 2 eV, so levels may lie further from one edge or both than is given, and one just inside the true gap may be missed. The edges' error also passes into the formation energies of charged states, and of those with a shallow or localised carrier.", "The remaining notes are on the crystal's structure and ground state.", "The gap in r²SCAN is typically 20 to 30% too narrow, by our tests."], "values": {"host_band_gap_eV": 4.95, "stable_charges": [1, -1], "further_charges_may_be_stable": true, "transition_levels": [{"charges": "+1/-1", "above_valence_band_eV": 4.03, "below_conduction_band_eV": 0.92}], "formation_energy_with_fermi_level_at_valence_band_top_eV": {"+1": -2.0, "0": 2.1, "-1": 6.06}, "formation_energy_with_fermi_level_in_mid_gap_eV": 0.48, "growth_for_these_energies": {"favours_the_defect": "most", "chemical_potentials_from_elements_at_0_K_eV": {"H": -0.79}, "in_equilibrium_with": ["solid H₂O from the Materials Project", "solid BaGe₄O₉ from the Materials Project", "solid BaTe₃O₇ from the Materials Project", "solid BaTeO₃·H₂O from OQMD"]}, "capture_of_a_carrier": {"charge_before": -1, "captures": "hole", "zero_phonon_line_eV": 3.96, "relaxation_energy_eV": 1.28, "mean_phonon_energy_meV": 53, "huang_rhys_factor": 24.0, "classical_barrier_to_nonradiative_capture_eV": 1.4, "emission_peak_if_radiative_eV": 2.68, "emission_width_at_300_K_eV": 0.7}}, "structure": {"cell": {"a": 5.109, "c": 11.669}, "sites": [["Ba", "2b", 0, 0, 0.25], ["Ge", "2c", "1/3", "2/3", 0], ["Te", "2e", "2/3", "1/3", 0], ["O", "12l", 0.0039, 0.3885, 0.093]], "relaxed_in": "r²SCAN", "starting_structure": "a calculated one from the Open Quantum Materials Database"}, "ground_state": {"method": "r²SCAN", "program": "our DFT code", "energy_above_hull_meV_per_atom": 0, "magnetic_order": "none"}, "notes_on_the_results": {"notes": ["Aligned by the mean electrostatic potential, HSE06's valence-band top lies 0.79 eV below r²SCAN's, and its conduction-band bottom 0.33 eV above r²SCAN's, whose gap is 3.82 eV with the supercell's settings. These values leave out spin–orbit coupling, which hardly changes the ground state's gap. Unless it is said below, a deep level stays put while those edges move, so its depth changes by that edge's shift.", "The level (+1/−1) takes more than one electron at once, but there the charge 0 lies 0.07 eV higher, so near that a negative U isn't shown.", "At a charge of +1, it has 1 O at 0.99 Å. At a charge of −1, it has 1 O at 0.98 Å, and one O atom has moved 0.8 Å towards it.", "From H₂ gas at 1000 K and 1 bar, whatever else that would form, H⁺ costs −2.08 eV with the Fermi level at the valence-band top.", "At a charge of −1 the defect can capture a hole from the valence-band top, which frees 3.96 eV. The atoms then move, by 5.5 amu^½ Å in mass-weighted distance, and give 1.28 eV to phonons, so the emission peaks at 2.68 eV. Of that relaxation, 0.36 eV is the correction for the cell's size, mostly for the ions' polarisation beyond it. The motion and its forces are only those within the cell. By the forces that set off that motion, the phonons' mean energy is 53 meV, and so the Huang–Rhys factor is 24. That makes the band 0.62 eV wide at half its height in the cold, and 0.70 eV at 300 K. The two states' parabolas cross 1.4 eV up, which is the classical barrier to capture without light. Any error in HSE06's gap passes into these energies. This capture is at the level (0/−1), 3.96 eV above the valence-band top and 0.99 eV below the conduction-band bottom. That isn't among the levels above, since the state at a charge of 0 misses being stable by 0.07 eV where it comes nearest. In that state, with one unpaired electron and 84% of the atoms' spin on one Te and four O, it has 1 O at 0.99 Å. Stiff modes rule the phonons' mean energy, so the Huang–Rhys factor is a lower bound. The hole is taken from its band's edge, though by this method it first traps itself in this crystal, by 0.85 eV, which would lower the zero-phonon line by as much. In our tests in GaN, this method's emission peaks were 0.15 to 0.9 eV too low.", "H is bonded at −1 as it is at +1, so it isn't a hydride there, and the two electrons are on the host.", "H₂ and O₂ are taken as no richer than at 1000 K and 1 bar, and all else is at 0 K. Steam and hydrogen's other gaseous compounds are counted only as solids at 0 K, so in a crystal that hydrogen reduces easily the true formation energy is higher. With the Fermi level less than 2.00 eV above the valence-band top its energy is below zero, so it would form until it had pushed the Fermi level back."]}, "run_times": {"this_property": ["Our DFT code, r²SCAN single point (18 atoms, 50 k-points): 15 s on 4 vCPUs (AMD EPYC).", "Our DFT code, HSE06 single point with band energies (18 atoms, 32 k-points, bands at 1 k-point): 45 s on 16 vCPUs (AMD EPYC).", "Our DFT code, r²SCAN single point with band energies (18 atoms, 108 k-points, bands at 4 k-points): 20 s on 4 vCPUs (AMD EPYC).", "Our DFT code, r²SCAN DFPT Γ-point phonons, permittivity and Born charges with their ground state (18 atoms, 50 k-points, further k-points of its own for the field's response): 74 s on 16 vCPUs (Intel Xeon).", "pydefect, finite-size charge corrections, 11 runs: 2 to 3 s each on 4 vCPUs (AMD EPYC), summing to 24 s.", "Its runs, timed or not, include those on the perfect crystal, and any on an element, but not those behind its hull of competing phases."]}}